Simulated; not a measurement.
{"formula": "SrZnIn2", "space_group": "Cmcm", "property": "electric field gradients and quadrupole couplings", "method": {"name": "r²SCAN", "program": "dft", "known_error": "In our tests on 74 crystals, 83 quadrupole couplings of various elements lay typically 10% from the measured ones, and within 25% four times in five, though small ones can be far off."}, "notes": ["The gradients are for atoms at rest. Vzz is the tensor's principal value of largest size. A coupling is the size of eQVzz/h, for the isotope's tabulated quadrupole moment Q (Stone, IAEA, INDC(NDS)-0833, 2021). A site's number counts its element's sites in the structure's order.", "Spin–orbit coupling is left out, which can move the gradients at and beside In. In our tests it moved some heavy elements' by next to nothing, and Bi's in Bi₂Se₃ by over half."], "caution": "Some of these results are doubtful; see the notes after them.", "structure": {"cell": {"a": 4.416, "b": 20.328, "c": 4.727}, "sites": [["Sr", "4c", 0, 0.11, 0.25], ["Zn", "4c", 0, 0.331, 0.25], ["In", "4c", 0, 0.4627, 0.25], ["In", "4c", 0, 0.7478, 0.25]], "relaxed_in": "r²SCAN", "starting_structure": "a calculated one from the Alexandria database"}, "values": {"sites": {"Sr": {"Vzz_1e21_V_per_m2": 0.86, "asymmetry": 0.27, "isotope": "87Sr", "quadrupole_coupling_size_MHz": 6.38, "highest_NQR_line_MHz": 1.06}, "Zn": {"Vzz_1e21_V_per_m2": -1.91, "asymmetry": 0.52, "isotope": "67Zn", "quadrupole_coupling_size_MHz": 5.62, "highest_NQR_line_MHz": 1.61}, "In1": {"Vzz_1e21_V_per_m2": 17.8, "asymmetry": 0.03, "Vzz_axis": "along a", "isotope": "115In", "quadrupole_coupling_size_MHz": 331, "highest_NQR_line_MHz": 55.2}, "In2": {"Vzz_1e21_V_per_m2": -10.7, "asymmetry": 0.26, "Vzz_axis": "along b", "isotope": "115In", "quadrupole_coupling_size_MHz": 199, "highest_NQR_line_MHz": 33.0}}}, "ground_state": {"method": "r²SCAN", "program": "dft", "energy_above_hull_meV_per_atom": 46, "magnetic_order": "none"}, "notes_on_the_results": {"notes": ["By Löwdin's projections, In1's p orbital along the axis of Vzz holds 0.68 electrons, and the two across it 0.86 each on average; In2's p orbital along the axis of Vzz holds 1.03 electrons, and the two across it 0.75 each on average. These counts move charge from anions to cations, so they compare only between sites with like neighbours, and to about 0.03 electron. In our tests such counts followed large changes of a gradient, but not always those of about 10%.", "At Sr and Zn, a coarser mesh of k-points may change the gradient by up to a quarter, or by 0.04 × 10²¹ V/m² where it is small."]}, "run_times": {"this_property": ["r²SCAN single point with electric field gradients, 2 runs (8 atoms): 12 s (1,050 k-points) and 23 s (1,980 k-points) on 16 vCPUs (AMD EPYC).", "r²SCAN single point (8 atoms, 432 k-points): 31 s on 4 vCPUs (AMD EPYC).", "Together these used 11 vCPU-minutes."]}}